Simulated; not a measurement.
{"formula": "Ba3ScNp2O9", "space_group": "Cm", "property": "refractive index and optical absorption", "method": {"name": "r²SCAN by independent particles, moved to HSE06's gap, without excitons, local fields, phonons or spin–orbit coupling", "program": "dft", "known_error": "We have no test on magnets, and in our tests on 54 other crystals with direct gaps over 1.2 eV, it missed the refractive index measured below the gap by 3% on average."}, "notes": ["Spin–orbit coupling, which is left out, splits a partly filled f shell, and may change the gap and this spectrum markedly.", "The onsets share the error of HSE06's gap. We have no test on such magnets, and in our tests on four magnetic dioxides of actinides HSE06 missed the measured gap by 0.3 eV on average.", "Coordinates of k are in the reciprocal axes of the conventional cell.", "The remaining notes are on the crystal's structure and ground state.", "A partly filled 5f shell has several states in r²SCAN, and a calculation can end in one that is up to 0.1 eV per atom above the lowest, with another gap and another ranking of the magnetic orders. An order of the 5f electrons can distort a crystal far more here than it really does: in our tests it strained a cubic one by 3.5%.", "The ground state's moments on neptunium are the spins alone, without the orbital moments that spin–orbit coupling brings. The real moments on neptunium, and their order, may be quite different, or they may vanish.", "r²SCAN puts the filled 5f levels of neptunium too high and the empty ones too low, so the real gap may be much wider than r²SCAN's, as it was by 1.5 to 2 eV in our tests of three dioxides.", "r²SCAN can choose the wrong magnetic order, or give one to a crystal that really has none."], "caution": "Some of these results are doubtful; see the notes after them.", "values": {"refractive_index_at_long_wavelengths": 2.03, "electronic_permittivity": 4.12, "refractive_index_at_589_nm": 2.08, "refractive_index_at_589_nm_by_polarisation": {"at 14° from a": 2.07, "along b": 2.08, "at 15° from c": 2.1}, "birefringence_at_long_wavelengths": 0.02, "birefringence_at_589_nm": 0.024, "abbe_number": null, "onset_of_direct_absorption_at_1_per_μm_eV": 3.3, "onset_above_band_gap_eV": 0.83, "onset_of_direct_absorption_at_10_per_μm_eV": 3.38, "direct_absorption_at_589_nm_per_μm": 0, "efficiency_of_an_ideal_solar_cell_0.5_μm_thick_by_direct_absorption_percent": 1.6}, "structure": {"cell": {"a": 10.546, "b": 6.072, "c": 7.482, "beta": 90.35}, "sites": [["Ba", "2a", 0, 0, 0], ["Ba", "2a", 0.331, 0, 0.3109], ["Ba", "2a", 0.6644, 0, 0.6558], ["Sc", "2a", 0.6638, 0, 0.1578], ["Np", "2a", 0.0005, 0, 0.4805], ["Np", "2a", 0.3327, 0, 0.8298], ["O", "2a", 0.1846, 0, 0.6385], ["O", "2a", 0.4871, 0, 0.0042], ["O", "2a", 0.8265, 0, 0.3154], ["O", "4b", 0.0823, 0.2547, 0.3131], ["O", "4b", 0.2368, 0.2513, 0.9798], ["O", "4b", 0.4297, 0.2455, 0.6725]], "relaxed_in": "r²SCAN", "starting_structure": "a calculated one from the Alexandria database"}, "ground_state": {"method": "r²SCAN", "program": "dft", "energy_above_hull_meV_per_atom": 22, "magnetic_order": "ferrimagnetic"}, "notes_on_the_results": {"notes": ["Every transition is moved up by 2.06 eV, which makes the least direct gap 3.18 eV, as in HSE06. The band gap in HSE06 is 2.46 eV, and without a phonon or the flip of a spin nothing is absorbed between the two.", "The transition across r²SCAN's least direct gap, at the zone-boundary point k = (1, 0, 0), is forbidden or nearly so: its Kane energy 2|p|²/m is under 0.01 eV. The first transition at that point whose mean Kane energy is 1 eV or more lies 3.04 eV higher.", "The polarisations' onsets lie close together: their spread, from where one reaches 1 per μm to where all do, is 0.03 eV.", "Up to 10 eV, the mean ε₂, smoothed by 0.1 eV, has peaks of 1.4 at 3.5 eV, 0.45 at 4.1 eV, 0.77 at 4.7 eV and 6.3 at 9.5 eV.", "The mean index rises by 0.0457 from 656 to 486 nm, for an Abbe number of 23.7, which doesn't count, since with the flip of a spin the crystal could absorb some of that light across its band gap.", "Sunlight (AM1.5G) offers 6.7 mA/cm² above the band gap of 2.46 eV, of which a film 500 nm thick on a mirror, with no reflection at its front, absorbs 0.8 by direct transitions. With only the radiative loss of a perfect absorber with that gap, a film's efficiency would be 1.6%. That is as uncertain as the absorption near the edge.", "The shift exceeds the gap that it corrects, so the strength of the absorption near the edge is uncertain. Where that absorption is strong, the index is uncertain too, even at long wavelengths. In a magnet one shift for all transitions is crude, and those within an ion's own shell, which colour many such crystals, are missing. With Np, spin–orbit coupling could lower the edge by anything from almost nothing to about 1.2 eV, and no value from this spectrum is corrected for that. If p, d or f levels of Np form a band edge, spin–orbit coupling mixes them, which can brighten a weak or forbidden transition, though not one that parity forbids. r²SCAN misplaces the f levels of Np, so the transitions from or to them are unreliable.", "The remaining notes are on the crystal's structure and ground state.", "The crystal's relaxation began in space group P-3m1 with 15 atoms in the primitive cell, and didn't keep that symmetry."]}, "run_times": {"this_property": ["HSE06 single point with band energies, 2 runs (15 atoms, 36 k-points, bands at 3 k-points, spin-polarised): 7.2 to 7.4 min each on 16 vCPUs (Intel Xeon).", "PBEsol+U single point, 2 runs (15 atoms, 16 k-points, spin-polarised): 12 s to 1.8 min each on 4 vCPUs (Intel Xeon).", "PBEsol+U search for the lowest filling of the orbitals (15 atoms, 16 k-points, spin-polarised, light settings): 81 s on 4 vCPUs (Intel Xeon).", "r²SCAN single point with independent-particle optics, 2 runs (15 atoms, 90 k-points, spin-polarised): 1.8 min (1 k-point for the optics, 65 empty bands) and 13 min (94 empty bands, k·p interpolation between the k-points) on 16 vCPUs (Intel Xeon).", "Together these used 8.0 vCPU-hours."]}}